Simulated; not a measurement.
{"formula": "HfFeIr", "space_group": "Imma", "property": "orbital make-up of the electronic states", "method": {"name": "r²SCAN, with Löwdin's projections of the states", "program": "our DFT code", "known_error": "In our tests on 61 crystals, our DFT code and VASP agreed within 0.05 eV on a centre and 1 point on a share nine times in ten, but another choice of orbitals often changes a share by 10 to 60% of itself, and typically moves a centre by 0.1 eV, or by 0.3 for an early metal's d and 0.7 for a metal's p."}, "notes": ["Our DFT code projects the states on free atoms' orbitals, made orthogonal by Löwdin's method, and our own script averages over energy, so counts and shares are approximate.", "A shell's centre is the mean energy of the middle 80% of its filled states, over all its element's atoms, and its marks are the means around their 10% and 90% points. Its count includes its share of the bonds, so a formally empty shell has one too.", "Energies are from the Fermi level, and states are counted down to −12 eV, or −17 for Hf 5d. A shell may have gaps between its marks, so its centre is a mean and needn't be a level. Weight in a distant band can pull a mark far out, and the centre too.", "Densities of states are of both spins, and are converged to about 5%, except beside narrow peaks and in dips. Those at the Fermi level are averaged over about 0.1 eV, so beside a steep edge they take in its tail.", "The rest of the states lies in shells that aren't named, such as most elements' outer s, or in no orbital, as between the atoms. Most metals' empty p shells aren't projected on, so their neighbours' counts and shares take in part of that weight.", "These states are calculated without spin–orbit coupling, which would split Hf 5d and Ir 5d.", "The remaining notes are on the crystal's structure and ground state.", "r²SCAN puts the magnetic metals Cr, Fe and Co too low in energy beside many of their compounds, so one that has been made can seem unstable, most of all where that element is among its competing phases.", "r²SCAN can give a metal moments that are too large, or that the real one lacks, and can choose the wrong order."], "structure": {"cell": {"a": 4.881, "b": 5.397, "c": 7.119}, "sites": [["Hf", "4e", 0, 0.25, 0.6199], ["Fe", "4c", 0.25, 0.25, 0.25], ["Ir", "4a", 0, 0, 0]], "relaxed_in": "r²SCAN", "starting_structure": "a calculated one from the Alexandria database"}, "values": {"filled_shells": {"Hf 5d": {"electrons_per_atom": 3.1, "centre_eV": -2.84, "lower_mark_eV": -5.6, "upper_mark_eV": -0.6}, "Fe 3d": {"electrons_per_atom": 6.6, "centre_eV": -3.02, "lower_mark_eV": -5.1, "upper_mark_eV": -0.9}, "Ir 5d": {"electrons_per_atom": 7.9, "centre_eV": -3.6, "lower_mark_eV": -5.6, "upper_mark_eV": -1.3}}, "states_at_the_fermi_level_per_eV_per_atom": 0.6, "mean_states_per_eV_per_atom_in_ranges_from_the_fermi_level": {"−1.5 to 0 eV": 0.78, "−0.3 to 0 eV": 0.6, "0 to 0.3 eV": 0.6, "0 to 1.5 eV": 0.92}, "shares_at_the_fermi_level_percent": {"Fe 3d": 33, "Hf 5d": 32, "Ir 5d": 17, "the rest": 19}, "states_at_the_fermi_level_per_eV_per_atom_of_its_element": {"Hf 5d": 0.57, "Fe 3d": 0.6, "Ir 5d": 0.3}}, "ground_state": {"method": "r²SCAN", "program": "our DFT code", "energy_above_hull_meV_per_atom": 51, "magnetic_order": "ferromagnetic"}, "notes_on_the_results": {"notes": ["Within 1.5 eV of the Fermi level the density of states, per eV and atom and averaged over about 0.1 eV, is highest (1.30) at +1.35 eV. Within 1.5 eV of the Fermi level it is lowest (0.59) at −0.20 eV."]}, "run_times": {"this_property": ["Our DFT code, r²SCAN single point with density of states (6 atoms, 9×9×9 k-mesh, 16×16×16 k-mesh for the density of states, spin-polarised): 49 s on 16 vCPUs (AMD EPYC)."]}}